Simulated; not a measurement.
{"formula": "C16H36I8N4O4Pb3", "space_group": "P-1", "property": "band gap", "method": {"name": "HSE06, without phonons or spin–orbit coupling, but for the values that name the coupling", "program": "dft", "known_error": "In our tests on ten halides of Tl or Pb, HSE06 without spin–orbit coupling missed the measured gap by 0.3 eV on average, either way."}, "notes": ["The change that spin–orbit coupling makes to the gap is from HSE06 made self-consistent with it.", "HSE06's band edges weren't searched for again with the coupling, so its gap with that may really be narrower.", "In our tests on five halides of Tl or Pb, HSE06's gap with the coupling was 0.4 to 1.0 eV narrower than the measured one.", "Coordinates of k are in the reciprocal axes of the conventional cell."], "caution": "The crystal's structure or ground state is in some doubt; see the notes after the results.", "structure": {"cell": {"a": 9.1, "b": 10.083, "c": 12.058, "alpha": 66.56, "beta": 76.84, "gamma": 88.65}, "sites": [["N", "2i", 0.3449, 0.8477, 0.583], ["N", "2i", 0.4572, 0.2928, 0.0483], ["H", "2i", -0.0164, 0.6933, 0.706], ["H", "2i", 0.1471, 0.8804, 0.5166], ["H", "2i", 0.1397, 0.9244, 0.6478], ["H", "2i", 0.1311, 0.6645, 0.7859], ["H", "2i", 0.2288, 0.3308, 0.0911], ["H", "2i", 0.3523, 0.4193, 0.1402], ["H", "2i", 0.3493, 0.4827, 0.9797], ["H", "2i", 0.3553, 0.5048, 0.5945], ["H", "2i", 0.3477, 0.5575, 0.7203], ["H", "2i", 0.3514, 0.0731, 0.519], ["H", "2i", 0.3703, 0.7618, 0.4472], ["H", "2i", 0.3788, 0.8399, 0.895], ["H", "2i", 0.378, 0.8184, 0.669], ["H", "2i", 0.4148, 0.0078, 0.4008], ["H", "2i", 0.4458, 0.8206, 0.0594], ["H", "2i", 0.363, 0.218, 0.9398], ["H", "2i", 0.4898, 0.6417, 0.1453], ["H", "2i", 0.4803, 0.2701, 0.4738], ["Pb", "1a", 0, 0, 0], ["Pb", "2i", 0.0147, 0.3402, 0.6818], ["C", "2i", 0.106, 0.6959, 0.6944], ["C", "2i", 0.176, 0.8465, 0.6067], ["C", "2i", 0.3198, 0.5875, 0.6299], ["C", "2i", 0.3403, 0.3873, 0.0664], ["C", "2i", 0.3977, 0.7324, 0.5373], ["C", "2i", 0.4189, 0.9935, 0.4946], ["C", "2i", 0.4587, 0.7672, 0.8709], ["C", "2i", 0.5278, 0.7398, 0.0602], ["O", "2i", 0.1598, 0.5921, 0.6444], ["O", "2i", 0.4665, 0.7444, 0.7753], ["I", "2i", 0.0509, 0.6687, 0.0479], ["I", "2i", 0.1877, 0.957, 0.2166], ["I", "2i", 0.231, 0.4385, 0.3976], ["I", "2i", 0.2812, 0.1228, 0.7577]], "relaxed_in": "r²SCAN+rVV10", "starting_structure": "a measured one from the Crystallography Open Database"}, "values": {"band_gap_eV": 3.85, "gap_type": "indirect", "valence_top_at": "zone-boundary point k = (0.5, 0.5, 0.5)", "conduction_bottom_at": "zone-boundary point k = (0, 0.5, 0)", "least_direct_gap_eV": 3.92, "least_direct_gap_at": "zone-boundary point k = (0.5, 0.5, 0.5)", "band_gap_with_spin_orbit_eV": 3.12, "gap_type_with_spin_orbit": "indirect, but nearly direct", "least_direct_gap_with_spin_orbit_eV": 3.14}, "ground_state": {"method": "r²SCAN+rVV10", "program": "dft", "energy_above_hull_meV_per_atom": 136, "band_gap_eV": 3.45, "band_gap_with_spin_orbit_eV": 2.73, "magnetic_order": "none"}, "notes_on_the_results": {"notes": ["The remaining notes are on the crystal's structure and ground state.", "The ground state's band edges weren't searched for again with spin–orbit coupling, so its gap with that may be too wide."]}, "run_times": {"this_property": ["HSE06 single point with band energies, 2 runs (71 atoms, 6 k-points): 49 s (bands at 7 k-points) and 54 s (bands at 2 k-points) on 32 vCPUs (AMD EPYC).", "HSE06+SOC single point with band energies (71 atoms, 6 k-points, bands at 2 k-points): 3.8 min on 32 vCPUs (AMD EPYC).", "Together these used 2.9 vCPU-hours."]}}